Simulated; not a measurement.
{"step": "Si–Cl + H₂O → Si–OH + HCl", "site": "a dangling bond on Si, backed by two O and one Si", "place": "1.4 Å into the amorphous SiO₂ from interface 1, Si(110) under SiO₂", "stack": "SiO₂ on Si(110)", "series": ["water at one passivated site (at H123, a dangling bond on Si, backed by two O and one Si) in a stack of SiO₂ on Si(110), by the passivant", "X–Cl + H₂O → X–OH + HCl (X is the site's own atom), at the dangling bond that H123 leaves in a stack of SiO₂ on Si(110), and in stacks of the same bonding, by the channel's share of Ge"], "model": "The clean cell has 231 atoms and is 10.9 × 11.5 Å in the plane. It repeats 19 Å of Si and 12 Å of amorphous SiO₂, with no vacuum. In the plane the Si has r²SCAN's lattice constant (a = 5.444 Å). The film is one small, fully bonded network of about 2.3 g/cm³, which stands in for the glass. The channel's atoms with one, two and three bonds to O number 10, 1 and 0 at interface 1, and 10, 0 and 0 at interface 2. The cell is one of 48 networks that were annealed by switching bonds under a model of springs, with six H atoms on chosen sorts of site. The learned potential PET-MAD relaxed the lowest, and r²SCAN chose among eight for a low energy, a clean gap, a small field in the channel and a usual density. The cell was aged until 47 anneals and pushes with PET-MAD proposed nothing that r²SCAN put 0.01 eV lower. r²SCAN then relaxed its atoms and its period. A real interface has many local structures, and this is only one.", "method": "Plane-wave PAW DFT in our DFT code, with waves that fade out about a cutoff of 510 eV and end at 561, the one k-point (¼, ¼, ¼) and 0.01 eV of Gaussian smearing. A model of springs sketched routes for this step, with its possible partners and the sides from which they meet. A learned potential followed those, and proposed 2 routes. The meta-GGA r²SCAN took a single point at each one's top, and relaxed the ends of each, with all atoms free in a fixed lattice. It ran a climbing-image nudged elastic band of five inner images on 2 of them, and the one with about the lowest top is given, with a preference for the named bonds and for low ends. That path dipped under an end, so it was run again from the dip. The screened hybrid HSE06 then relaxed that route's ends and band again. The values in the double range-separated hybrid HISS are single points on HSE06's structures. The values in r²SCAN+rVV10 and the GGA RPBE are single points on r²SCAN's structures. The periodic images of each stage's fitted dipole are removed by this study's own model of layered dielectrics. Every functional's start, top and end were solved with a search for lower electronic states. This is one step at one site of one model, and another mechanism can be lower. The energies have no vibrations, tunnelling or temperature.", "known_errors": "Against 10 measured activation energies of H₂'s reaction with dangling bonds and of the H's loss, with zero-point terms, HSE06 was 0.35 eV off on average (16% of their size). That missed our marks, but beat predicting no change between like cases. The others' mean misses were: HISS 0.36 eV (17%), r²SCAN 0.39 eV (18%). At the Si and Ge of a channel, its barriers counted from H₂ in the gas were on average 0.33 eV too low (21%), and its energies to free an H atom 0.48 eV too high (18%). Some of the measured barriers count from H₂ dissolved in the oxide, which could move that first error by 0.1 eV (6%) either way. Those are all in Si, SiGe, SiC or SiO₂, and no other material's, passivant's or step's energy was checked. In 162 cases drawn at random, a wider search from another seed found a top over 0.1 eV lower in r²SCAN for 11, by up to 1.05 eV (65% of its barrier). In 124 cases, VASP's r²SCAN barrier on the same structures differed by 0.01 eV on average (0.9%). A site alone was relaxed once from the clean stack's structure, with no search for lower forms. ", "notes": ["In HSE06 and r²SCAN the top still has the start's bonds unstretched. They change between other images, where a top of their own wasn't climbed, and could be higher."], "conventions": "The reaction energy is the end's less the start's. Each is this route's own local minimum, with the reactants or the products side by side, and their lowest form can lie well under it. Atoms keep their numbers in the clean stack, but for added ones and the site's own H, which follow those, and z runs across the layers. Each near atom is given in one periodic image, so a bond may cross the cell's edge. An IAO charge is an atom's charge in our DFT code's intrinsic atomic orbitals.", "bonds_in_HSE06": {"broken": ["Si122–Cl232", "O233–H235"], "formed": ["Si122–O233", "Cl232–H235"]}, "barrier_eV": {"HSE06": 1.1, "HISS": 1.21, "r²SCAN": 1.09, "r²SCAN+rVV10": 1.08, "RPBE": 0.92}, "reverse_barrier_eV": {"HSE06": 1.1, "HISS": 1.22, "r²SCAN": 1.13, "r²SCAN+rVV10": 1.11, "RPBE": 1.02}, "reaction_energy_eV": {"HSE06": 0.0, "HISS": -0.01, "r²SCAN": -0.04, "r²SCAN+rVV10": -0.03, "RPBE": -0.1}, "eV over the neutral passivated site alone and H₂O in the gas": {"start": {"HSE06": -0.07, "HISS": -0.16, "r²SCAN": -0.27, "r²SCAN+rVV10": -0.47, "RPBE": 0.48}, "top": {"HSE06": 1.02, "HISS": 1.05, "r²SCAN": 0.82, "r²SCAN+rVV10": 0.61, "RPBE": 1.4}, "end": {"HSE06": -0.07, "HISS": -0.16, "r²SCAN": -0.31, "r²SCAN+rVV10": -0.51, "RPBE": 0.38}}, "agreement_of_the_functionals": {"spread_of_the_barrier": "0.29 eV, or 26% of HSE06's barrier", "all_give_the_reaction_energy_one_sign": true}, "paths": {"HSE06": {"distance_along_it_angstrom": [0.0, 0.99, 3.37, 5.76, 8.05, 9.74, 11.67], "uncorrected_energy_eV": [0.0, 0.08, 0.73, 1.09, 0.62, 0.19, 0.0], "lengths_angstrom": {"Si122–Cl232": [2.04, 2.04, 2.02, 2.09, 2.2, 3.14, 3.19], "Si122–O233": [3.76, 3.7, 3.58, 2.47, 1.8, 1.65, 1.63], "Cl232–H235": [2.6, 2.6, 2.64, 2.66, 2.48, 1.33, 1.3], "O233–H235": [0.97, 0.97, 0.96, 0.97, 0.98, 1.59, 2.73]}}, "r²SCAN": {"distance_along_it_angstrom": [0.0, 2.12, 4.01, 6.08, 8.53, 10.18, 12.21], "uncorrected_energy_eV": [0.0, 0.43, 0.82, 1.09, 0.63, 0.17, -0.04], "lengths_angstrom": {"Si122–Cl232": [2.05, 2.02, 2.04, 2.1, 2.22, 3.14, 3.19], "Si122–O233": [3.72, 3.74, 3.41, 2.45, 1.8, 1.66, 1.63], "Cl232–H235": [2.55, 2.6, 2.64, 2.67, 2.48, 1.34, 1.3], "O233–H235": [0.97, 0.97, 0.97, 0.97, 0.98, 1.57, 2.74]}}}, "hydrogen's_vibrations_in_r²SCAN": {"moving_atoms_with_all_others_held": ["H235"], "harmonic_modes_per_cm": {"start": [514, 1193, 3584], "top": [572, 1190, 3533], "end": [442, 583, 2608]}, "note": "The top's unstable mode needs atoms that are held here, so it isn't among these, and the top's zero-point term keeps a mode too many.", "zero_point_energy_to_add_eV": {"barrier": {"H": 0.0, "D": 0.0}, "reverse_barrier": {"H": 0.103, "D": 0.073}, "reaction_energy": {"H": -0.103, "D": -0.073}}}, "rates": {"about": "Estimates as (kT/h) exp(−barrier/kT), with any zero-point term above, and with no entropy or tunnelling. They are for atoms that already lie as at that end, so the supply of a reactant isn't in them. A barrier under 0.15 eV has none, nor has a path with no top between its ends, or an end that is held or that lies over a dip. The isotope ratio is from the harmonic partition functions of the modes above. An error of 0.1 eV is a factor of 18 at 125 °C, and of 6 at 400 °C.", "forward at 125 °C": {"log10_per_second": {"HSE06": -1.0, "HISS": -2.4, "r²SCAN": -0.9, "r²SCAN+rVV10": -0.8, "RPBE": 1.3}, "spread_in_decades": 3.7, "rate_over_that_with_D_for_every_moving_H": 1.0}, "forward at 400 °C": {"log10_per_second": {"HSE06": 4.9, "HISS": 4.1, "r²SCAN": 5.0, "r²SCAN+rVV10": 5.1, "RPBE": 6.3}, "spread_in_decades": 2.2, "rate_over_that_with_D_for_every_moving_H": 1.0}, "reverse at 125 °C": {"log10_per_second": {"HSE06": -2.3, "HISS": -3.8, "r²SCAN": -2.7, "r²SCAN+rVV10": -2.4, "RPBE": -1.3}, "spread_in_decades": 2.5, "rate_over_that_with_D_for_every_moving_H": 0.5}, "reverse at 400 °C": {"log10_per_second": {"HSE06": 4.1, "HISS": 3.2, "r²SCAN": 3.9, "r²SCAN+rVV10": 4.1, "RPBE": 4.7}, "spread_in_decades": 1.5, "rate_over_that_with_D_for_every_moving_H": 0.7}}, "electrons_in_HSE06": {"gap of Si, eV": 1.13, "start": {"iao_charges": {"Cl232": -0.28, "O233": -0.74, "H234": 0.38, "H235": 0.39, "Si122": 1.31}}, "top": {"iao_charges": {"Cl232": -0.28, "O233": -0.75, "H234": 0.39, "H235": 0.39, "Si122": 1.3}, "localised orbitals over the valence edge of Si": [{"eV": -3.23, "spin": "both", "filling": 1.0, "largest_shares": {"Cl232": 0.21}}, {"eV": -3.22, "spin": "both", "filling": 1.0, "largest_shares": {"Cl232": 0.29}}]}, "end": {"iao_charges": {"Cl232": -0.2, "O233": -0.84, "H234": 0.39, "H235": 0.24, "Si122": 1.49}, "localised orbitals over the valence edge of Si": [{"eV": -3.26, "spin": "both", "filling": 1.0, "largest_shares": {"Cl232": 0.55}}]}}, "ends_in_HSE06": {"start": [{"atom": "Cl232", "bonds_angstrom": {"Si122": 2.04}}, {"atom": "O233", "bonds_angstrom": {"H234": 0.961, "H235": 0.966}, "bond_angles_degrees": [105.6]}, {"atom": "H234", "bonds_angstrom": {"O233": 0.961}}, {"atom": "H235", "bonds_angstrom": {"O233": 0.966}}, {"atom": "Si122", "bonds_angstrom": {"O228": 1.599, "O189": 1.612, "Cl232": 2.04, "Si113": 2.304}, "bond_angles_degrees": [93.7, 106.2, 107.4, 111.8, 116.7, 118.2]}], "end": [{"atom": "Cl232", "bonds_angstrom": {"H235": 1.296}}, {"atom": "O233", "bonds_angstrom": {"H234": 0.965, "Si122": 1.63}, "bond_angles_degrees": [111.6]}, {"atom": "H234", "bonds_angstrom": {"O233": 0.965}}, {"atom": "H235", "bonds_angstrom": {"Cl232": 1.296}}, {"atom": "Si122", "bonds_angstrom": {"O228": 1.615, "O189": 1.615, "O233": 1.63, "Si113": 2.305}, "bond_angles_degrees": [102.2, 106.6, 109.4, 109.8, 112.4, 115.4]}]}, "near_atoms_in_HSE06_angstrom": {"start": {"H235": [0.06, 0.23, 0.71], "O233": [0.79, 0.86, 0.69], "H234": [0.39, 1.73, 0.77], "O163": [-1.35, -0.7, 1.45], "H129": [1.51, 0.52, 2.12], "Cl232": [-0.16, -1.47, -1.25], "Si122": [1.73, -1.6, -1.99], "O177": [-1.62, 2.35, -0.82], "Si130": [-1.67, -2.3, 1.27], "O193": [-1.23, 0.71, -2.92], "Si139": [-2.51, 0.2, 2.17], "O207": [-2.97, 0.15, -1.04], "Si155": [-2.29, 1.34, -1.89], "O128": [2.05, 0.4, 2.94], "O194": [-2.67, 1.62, 1.45], "O228": [2.54, -0.32, -1.46], "Si132": [-2.02, 2.84, 0.66], "O175": [-2.79, -2.33, 0.08], "O202": [-0.56, -3.4, 0.82], "O190": [-0.66, 3.28, 1.41], "O222": [3.25, 1.94, -0.39], "Si154": [3.1, 1.16, -1.79], "Si118": [-0.23, 0.47, -4.2], "Si113": [1.04, -1.55, -4.19], "O191": [1.88, 3.64, 1.28], "O189": [2.35, -2.97, -1.41], "O225": [0.57, -2.43, 3.84], "Si138": [0.52, 4.3, 1.84], "O160": [4.37, -0.23, 1.75], "Si159": [-0.98, -4.95, 0.63], "O178": [3.19, -2.64, 3.54], "O183": [0.28, 5.71, 1.11], "Si157": [3.18, -4.26, -1.94]}, "top, those over 0.1 Å from the start": {"H235": [0.0, 0.0, 0.0], "O233": [0.56, 0.27, -0.74], "H234": [0.06, 0.91, -1.24], "O163": [-1.26, -0.72, 1.32], "H129": [1.78, -0.25, 1.94], "Cl232": [1.75, -1.96, 0.38], "Si122": [1.95, -1.56, -1.66], "Si130": [-1.63, -2.32, 1.16], "O193": [-1.26, 0.74, -2.82], "Si139": [-2.44, 0.12, 2.12], "O207": [-3.09, 0.21, -1.07], "Si155": [-2.38, 1.41, -1.88], "O128": [2.04, 0.37, 2.63], "O228": [3.01, -0.36, -1.73], "O175": [-2.74, -2.29, -0.03], "O202": [-0.64, -3.48, 0.62], "O190": [-0.73, 3.26, 1.5], "Si154": [3.23, 1.23, -1.83], "Si113": [0.9, -1.52, -3.82], "O189": [2.64, -2.98, -2.01], "O160": [4.49, -0.19, 1.73], "Si159": [-1.05, -5.04, 0.61], "Si157": [3.35, -4.4, -2.04]}, "end, those over 0.1 Å from the start": {"H235": [1.12, -2.82, 0.91], "O233": [0.08, -1.51, -1.26], "H234": [-0.43, -0.76, -1.58], "O163": [-1.27, -0.67, 1.35], "H129": [1.7, -0.2, 2.27], "Cl232": [2.16, -2.08, 1.13], "Si122": [1.55, -1.59, -1.96], "Si130": [-1.58, -2.26, 1.19], "O193": [-1.1, 0.55, -2.76], "O128": [2.05, 0.62, 2.64], "O228": [2.43, -0.31, -1.52], "O202": [-0.52, -3.41, 0.72], "O222": [3.14, 1.9, -0.37], "O189": [2.17, -3.03, -1.58], "O225": [0.65, -2.42, 3.91], "O178": [3.29, -2.7, 3.75]}}, "other_routes_in_r²SCAN": ["Its top lies 0.05 eV over the given one's."], "run_times": ["r²SCAN relaxation in our DFT code (231 atoms): 48 s on 16 vCPUs (AMD EPYC).", "r²SCAN single point with a search for lower states in our DFT code, 4 runs (231 to 234 atoms): 87 to 357 s each on 16 vCPUs (AMD EPYC, Intel Xeon).", "sketches of the reaction's routes from a model of springs: 4 s on 2 vCPUs (AMD EPYC).", "searches for saddles and their ends with a learned potential, and not DFT (234 atoms): 27 s on one shared H100.", "r²SCAN single point in our DFT code, 2 runs (234 atoms): 50 to 62 s each on 16 vCPUs (AMD EPYC, Intel Xeon).", "r²SCAN relaxation of a reaction's end in our DFT code, 7 runs (231 to 234 atoms): 85 to 266 s each on 16 vCPUs (AMD EPYC, Intel Xeon, Intel Xeon 6975P-C).", "r²SCAN elastic band in our DFT code, 3 runs (234 atoms): 899 to 2,234 s each on 16 vCPUs (AMD EPYC, Intel Xeon).", "r²SCAN single point with a search for lower states in our DFT code (231 atoms): 11 s on one H100.", "HSE06 relaxation in our DFT code (231 atoms): 241 s on 16 vCPUs (AMD EPYC).", "HSE06 single point with a search for lower states in our DFT code, 2 runs (231 atoms): 29 to 36 s each on one H100.", "HSE06 relaxation of a reaction's end in our DFT code, 2 runs (234 atoms): 296 to 830 s each on 16 vCPUs (Intel Xeon).", "HSE06 elastic band in our DFT code (234 atoms): 2,655 s on 32 vCPUs (AMD EPYC).", "HSE06 single point with a search for lower states in our DFT code, 3 runs (234 atoms): 556 to 980 s each on 32 vCPUs (Intel Xeon).", "HSE06 relaxation of a reaction's end in our DFT code (231 atoms): 17 s on one H100.", "HISS single point with a search for lower states in our DFT code, 3 runs (234 atoms): 523 to 1,319 s each on 32 vCPUs (AMD EPYC, Intel Xeon).", "HISS single point with a search for lower states in our DFT code, 2 runs (231 atoms): 45 to 59 s each on one H100.", "RPBE single point with a search for lower states in our DFT code, 4 runs (231 to 234 atoms): 56 to 205 s each on 16 vCPUs (AMD EPYC, Intel Xeon).", "RPBE single point with a search for lower states in our DFT code (231 atoms): 9 s on one H100.", "r²SCAN+rVV10 single point with a search for lower states in our DFT code, 4 runs (231 to 234 atoms): 77 to 330 s each on 16 vCPUs (AMD EPYC, Intel Xeon).", "r²SCAN+rVV10 single point with a search for lower states in our DFT code (231 atoms): 10 s on one H100.", "r²SCAN displacements of hydrogen in our DFT code, 3 runs (234 atoms): 113 to 214 s each on 16 vCPUs (AMD EPYC, AMD EPYC 9755)."]}